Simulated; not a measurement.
{"formula": "Tl4MnCl6", "space_group": "P4/mnc", "property": "Bader charges", "method": {"name": "r²SCAN+U+rVV10 (U = 1.7 eV on Mn), with Bader's analysis of the density", "program": "our DFT code", "known_error": "In our tests on over 100 crystals, our DFT code's and VASP's mean charges of an element differed by 0.01 e in the median, and by about 0.3 e at most, in perchlorates, where our DFT code's match a calculation with all the electrons."}, "notes": ["A Bader charge is not an oxidation state: in a salt it's usually smaller, and in an alloy it also counts how the atoms share the space.", "Our own script averages the atoms' charges, and gives any maximum of the density on a bond between two like atoms of a non-metal or metalloid to those atoms.", "The values leave out spin–orbit coupling.", "The remaining notes are on the crystal's structure and ground state.", "In our tests on five chlorides and bromides, the gap in r²SCAN with a U was up to 1.5 eV too narrow.", "With spin–orbit coupling a gap in r²SCAN+U+rVV10 is usually too narrow, so it needn't be nearer the real one than the gap without.", "r²SCAN+U+rVV10 can choose the wrong magnetic order, or give one to a crystal that really has none."], "caution": "The crystal's structure or ground state is in some doubt; see the notes after the results.", "values": {"mean_charges_e": {"Tl": 0.73, "Mn": 1.44, "Cl": -0.73}, "mean_basin_volumes_Å3": {"Tl": 29.1, "Mn": 11.3, "Cl": 29.5}}, "structure": {"cell": {"a": 8.259, "c": 8.934}, "sites": [["Tl", "8g", 0.1484, 0.6484, 0.25], ["Mn", "2a", 0, 0, 0], ["Cl", "4e", 0, 0, 0.2789], ["Cl", "8h", 0.1328, 0.2871, 0]], "relaxed_in": "r²SCAN+U+rVV10 (U = 1.7 eV on Mn)", "starting_structure": "a calculated one from the Alexandria database"}, "ground_state": {"method": "r²SCAN+U+rVV10", "program": "our DFT code", "energy_above_hull_meV_per_atom": 9, "magnetic_order": "antiferromagnetic", "kind_of_order_is_decided_in_this_method": false}, "notes_on_the_results": {"notes": ["The remaining notes are on the crystal's structure and ground state.", "The magnetic order is undecided, since the lowest states are too close to rank with confidence. The spins lie 7.4 Å or more apart and hardly couple, so they would be paramagnetic at all but the lowest temperatures.", "The gap depends on the order: in r²SCAN+U+rVV10 and on the same k-points, another state, with a net moment of 5.0 μB per formula unit, has a gap that is 0.05 eV narrower."]}, "run_times": {"this_property": ["Our DFT code, r²SCAN+U+rVV10 single point with Bader charges (22 atoms, 5×5×5 k-mesh, spin-polarised): 30 s on 16 vCPUs (AMD EPYC)."]}}